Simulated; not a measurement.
{"formula": "La8Ru2In", "space_group": "C2/m", "property": "magnetic ground state among collinear orders", "method": {"name": "r²SCAN", "program": "dft", "known_error": "On metals with no moment on V to Ni or in an f shell in our tests, it told rightly whether a magnet has a net moment or is an antiferromagnet in 4 of 7, gave moments to 7 of 18 that have no magnetic order, and made weak magnets' moments several times too large. Its competing phases and elements may have used any of our builds. Put on one zero, their energies agreed within 0.13 meV per atom in nine of ten, but about one magnetic run in fifty ended in another state."}, "notes": ["The moments are spins alone, and a site's is that within a sphere whose radius is about 0.4 of its atom's shortest bond.", "A label such as La2 counts that element's sites, in the structure's order."], "caution": "Some of these results are doubtful; see the notes after them.", "values": {"magnetic_order": "antiferromagnetic", "kind_of_order_is_decided_in_this_method": false, "net_moment_μB_per_formula_unit": 0.0, "site_moments_μB": {"La2": [0.19, -0.19]}, "list_of_orders": [{"order": "the ground state's order (spins opposed in all of the La2–La2 pairs at 3.36 Å, all at 7.05 Å and half at 7.84 Å)", "energy_meV_per_magnetic_atom": -2.3}, {"order": "spins opposed in all of the La2–La2 pairs at 3.36 Å, none at 7.05 Å and none at 7.84 Å", "energy_meV_per_magnetic_atom": -2.1}, {"order": "spins opposed in all of the La2–La2 pairs at 3.36 Å, none at 7.05 Å and all at 7.84 Å", "energy_meV_per_magnetic_atom": -2.0}, {"order": "parallel spins", "energy_meV_per_magnetic_atom": 0}]}, "structure": {"cell": {"a": 8.923, "b": 14.337, "c": 5.588, "beta": 102.29}, "sites": [["La", "4g", 0, 0.2512, 0], ["La", "4i", 0.4016, 0, 0.2086], ["La", "8j", 0.2021, 0.1267, 0.5496], ["Ru", "4h", 0, 0.2853, 0.5], ["In", "2a", 0, 0, 0]], "relaxed_in": "r²SCAN", "starting_structure": "a calculated one from the Alexandria database"}, "ground_state": {"method": "r²SCAN", "program": "dft", "energy_above_hull_meV_per_atom": 103}, "notes_on_the_results": {"notes": ["By their coarse meshes of k-points, the list's energies can be several meV off.", "The magnetic order is undecided, since the lowest states are too close to rank with confidence. One of them has a net moment of 1.3 μB per formula unit, and the values are for another. Spins are parallel out to 3.20 Å, and opposed in all of the La2–La2 pairs at 3.36 Å. The spins form (1 1 −1) layers 1.9 to 3.0 Å apart, two up and two down. DFT often gives a metal weak moments that the real one lacks, so this one's may not be real.", "This is the lowest state found from 13 collinear starts. The list's distances and energies, per magnetic atom, are from rougher runs with fewer k-points, on the structure relaxed from parallel spins. With the full k-points, and relaxed only where that promised a gain, this state lies 1.7 meV per magnetic atom below parallel spins. Relaxing this order promised next to no gain, so its structure is the one to which the parallel start relaxed. The list leaves out further states, from +0.2 up. The atoms that count as magnetic here are 1/4 of the La."]}}